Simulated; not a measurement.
{"formula": "NiRh6Zn", "space_group": "C2/m", "property": "Bader charges", "method": {"name": "r²SCAN, with Bader's analysis of the density", "program": "our DFT code", "known_error": "In our tests on over 100 crystals, our DFT code's and VASP's mean charges of an element differed by 0.01 e in the median, and by about 0.3 e at most, in perchlorates, where our DFT code's match a calculation with all the electrons."}, "notes": ["Sites are numbered by element in the order of the structure's list, and are given only where an element's atoms differ by 0.05 e or more.", "A Bader charge is not an oxidation state: in a salt it's usually smaller, and in an alloy it also counts how the atoms share the space.", "Our own script averages the atoms' charges, and gives any maximum of the density on a bond between two like atoms of a non-metal or metalloid to those atoms.", "Electrons between the atoms, as in an electride, count as an atom's unless the density has a maximum there.", "The remaining notes are on the crystal's structure and ground state.", "r²SCAN can give a metal moments that are too large, or that the real one lacks, and can choose the wrong order."], "values": {"mean_charges_e": {"Ni": 0.26, "Rh": -0.13, "Zn": 0.5}, "charges_of_unlike_sites_e": {"Rh1": -0.17, "Rh2": -0.11, "Rh3": -0.1}, "mean_basin_volumes_Å3": {"Ni": 10.3, "Rh": 14.3, "Zn": 10.2}}, "structure": {"cell": {"a": 8.415, "b": 3.763, "c": 7.534, "beta": 116.61}, "sites": [["Ni", "2a", 0, 0, 0], ["Rh", "4i", 0.25, 0, 0.3737], ["Rh", "4i", 0.2492, 0, 0.8755], ["Rh", "4i", 0.4991, 0, 0.7561], ["Zn", "2c", 0, 0, 0.5]], "relaxed_in": "r²SCAN", "starting_structure": "a calculated one from the Alexandria database"}, "ground_state": {"method": "r²SCAN", "program": "our DFT code", "energy_above_hull_meV_per_atom": 22, "magnetic_order": "ferromagnetic"}, "run_times": {"this_property": ["Our DFT code, r²SCAN single point with Bader charges (8 atoms, 1,014 k-points, spin-polarised): 61 s on 16 vCPUs (AMD EPYC)."]}}